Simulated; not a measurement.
{"formula": "KInSb", "space_group": "C2/m", "property": "effective masses", "method": {"name": "r²SCAN+rVV10 without spin–orbit coupling or phonons, as the bare bands' conductivity masses, averaged over each edge's carriers at 300 K", "program": "The DFT code and BoltzTraP2 26.3.1", "known_error": "In our tests against HSE06 with spin–orbit coupling, r²SCAN's mean masses were 8% off for the electrons of 12 semiconductors and 13% off for the holes of nine, which were mostly too light."}, "notes": ["A carrier's mass is the harmonic mean over directions.", "The distance to the next band is the least at one k-point, among the states within 0.1 eV of the edge.", "Spin–orbit coupling on its heavy atoms can change the masses markedly.", "Coordinates of k are in the reciprocal axes of the conventional cell."], "caution": "The crystal's structure or ground state is in some doubt; see the notes after the results.", "values": {"electron_mass_mₑ": 0.17, "electron_masses_by_direction_mₑ": {"along b": 0.12, "at 20° from a": 0.17, "at 20° from the normal to the ab plane": 0.34}, "electron_density_of_states_mass_mₑ": 0.28, "effective_density_of_conduction_states_at_300_K_per_cm3": 3.7e+18, "conduction_bottom_at": "near k = (0.61, 0, −0.18)", "distance_to_the_next_conduction_band_eV": 1.03, "hole_mass_mₑ": 0.53, "hole_masses_by_direction_mₑ": {"at 8° from [10−1]": 0.27, "at 12° from [101]": 1.0, "along b": 1.2}, "hole_density_of_states_mass_mₑ": 0.95, "effective_density_of_valence_states_at_300_K_per_cm3": 2.3e+19, "valence_top_at": "near k = (1, 0.04, 0)", "distance_to_the_next_valence_band_eV": 0.41}, "structure": {"cell": {"a": 11.644, "b": 4.623, "c": 8.068, "beta": 100.62}, "sites": [["K", "4i", 0.1203, 0, 0.3173], ["In", "4i", 0.3842, 0, 0.0464], ["Sb", "4i", 0.1774, 0, 0.7696]], "relaxed_in": "r²SCAN+rVV10", "starting_structure": "a calculated one from the Open Quantum Materials Database"}, "ground_state": {"method": "r²SCAN+rVV10", "program": "dft", "energy_above_hull_meV_per_atom": 14, "magnetic_order": "none"}, "notes_on_the_results": {"notes": ["The remaining notes are on the crystal's structure and ground state.", "The crystal lies 14 meV per atom above another structure of this formula, one from Alexandria in space group C2/m too but with its atoms arranged differently.", "In r²SCAN+rVV10, a gap as narrow as this crystal's is often half the real one, or less."]}, "run_times": {"this_property": ["r²SCAN+rVV10 single point with band energies, 3 runs (6 atoms, 120 k-points): from 13 s (bands at 9 k-points) to 25 s (bands at 69 k-points) on 4 vCPUs (Intel Xeon), summing to 55 s.", "r²SCAN+rVV10 single point with band energies, 4 runs (6 atoms, 120 k-points): from 8 s (bands at 320 k-points) to 15 s (bands at 278 k-points) on 16 vCPUs (Intel Xeon), summing to 43 s.", "BoltzTraP2, band interpolation and Boltzmann transport (6 atoms, 3 bands, 559 irreducible k-points): 24 s on 4 vCPUs (AMD EPYC).", "Together these used 17 vCPU-minutes."]}}